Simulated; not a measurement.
{"formula": "MgZrNiPt", "space_group": "F-43m", "property": "Bader charges", "method": {"name": "r²SCAN, with Bader's analysis of the density", "program": "our DFT code", "known_error": "In our tests on over 100 crystals, our DFT code's and VASP's mean charges of an element differed by 0.01 e in the median, and by about 0.3 e at most, in perchlorates, where our DFT code's match a calculation with all the electrons."}, "notes": ["A Bader charge is not an oxidation state: in a salt it's usually smaller, and in an alloy it also counts how the atoms share the space.", "Our own script averages the atoms' charges, and gives any maximum of the density on a bond between two like atoms of a non-metal or metalloid to those atoms.", "Electrons between the atoms, as in an electride, count as an atom's unless the density has a maximum there.", "The values leave out spin–orbit coupling."], "caution": "The crystal's structure or ground state is in some doubt; see the notes after the results.", "values": {"mean_charges_e": {"Mg": 1.59, "Zr": 1.67, "Ni": -0.94, "Pt": -2.32}, "mean_basin_volumes_Å3": {"Mg": 5.4, "Zr": 13.3, "Ni": 18.2, "Pt": 28.0}}, "structure": {"cell": {"a": 6.38}, "sites": [["Mg", "4a", 0, 0, 0], ["Zr", "4b", 0.5, 0.5, 0.5], ["Ni", "4c", 0.25, 0.25, 0.25], ["Pt", "4d", 0.75, 0.75, 0.75]], "relaxed_in": "r²SCAN", "starting_structure": "a calculated one from the Alexandria database"}, "ground_state": {"method": "r²SCAN", "program": "our DFT code", "energy_above_hull_meV_per_atom": 62, "magnetic_order": "antiferromagnetic"}, "notes_on_the_results": {"notes": ["The remaining notes are on the crystal's structure and ground state.", "Only some starts reach its moments, and DFT often gives such a metal moments that the real one lacks, so this one's may not be real."]}, "run_times": {"this_property": ["Our DFT code, r²SCAN single point with Bader charges (8 atoms, 1,728 k-points, spin-polarised): 60 s on 16 vCPUs (Intel Xeon)."]}}